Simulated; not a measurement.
{"formula": "HfCoPdGa", "space_group": "F-43m", "property": "orbital make-up of the electronic states", "method": {"name": "r²SCAN, with Löwdin's projections of the states", "program": "our DFT code", "known_error": "In our tests on 61 crystals, our DFT code and VASP agreed within 0.05 eV on a centre and 1 point on a share nine times in ten, but another choice of orbitals often changes a share by 10 to 60% of itself, and typically moves a centre by 0.1 eV, or by 0.3 for an early metal's d and 0.7 for a metal's p."}, "notes": ["Our DFT code projects the states on free atoms' orbitals, made orthogonal by Löwdin's method, and our own script averages over energy, so counts and shares are approximate.", "A shell's centre is the mean energy of the middle 80% of its filled states, over all its element's atoms, and its marks are the means around their 10% and 90% points. Its count includes its share of the bonds, so a formally empty shell has one too.", "Energies are from the Fermi level, and states are counted down to −12 eV, or −17 for Hf 5d, Ga 4s and Ga 4p. A shell may have gaps between its marks, so its centre is a mean and needn't be a level. Weight in a distant band can pull a mark far out, and the centre too.", "Densities of states are of both spins, and are converged to about 5%, except beside narrow peaks and in dips. Those at the Fermi level are averaged over about 0.1 eV, so beside a steep edge they take in its tail.", "The rest of the states lies in shells that aren't named, such as most elements' outer s, or in no orbital, as between the atoms. Most metals' empty p shells aren't projected on, so their neighbours' counts and shares take in part of that weight.", "These states are calculated without spin–orbit coupling, which would split Hf 5d.", "The remaining notes are on the crystal's structure and ground state.", "r²SCAN puts the magnetic metals Cr, Fe and Co too low in energy beside many of their compounds, so one that has been made can seem unstable, most of all where that element is among its competing phases.", "r²SCAN can give a metal moments that are too large, or that the real one lacks, and can choose the wrong order."], "caution": "The crystal's structure or ground state is in some doubt; see the notes after the results.", "values": {"filled_shells": {"Hf 5d": {"electrons_per_atom": 3.1, "centre_eV": -3.02, "lower_mark_eV": -6.4, "upper_mark_eV": -0.6}, "Co 3d": {"electrons_per_atom": 7.8, "centre_eV": -2.53, "lower_mark_eV": -4.2, "upper_mark_eV": -1.4}, "Pd 4d": {"electrons_per_atom": 9.1, "centre_eV": -4.29, "lower_mark_eV": -5.5, "upper_mark_eV": -2.5}, "Ga 4s": {"electrons_per_atom": 1.1, "centre_eV": -7.46, "lower_mark_eV": -9.1, "upper_mark_eV": -2.7}, "Ga 4p": {"electrons_per_atom": 2.6, "centre_eV": -3.51, "lower_mark_eV": -6.1, "upper_mark_eV": -1.0}}, "states_at_the_fermi_level_per_eV_per_atom": 0.33, "mean_states_per_eV_per_atom_in_ranges_from_the_fermi_level": {"−1.5 to 0 eV": 0.51, "−0.3 to 0 eV": 0.38, "0 to 0.3 eV": 0.29, "0 to 1.5 eV": 0.45}, "shares_at_the_fermi_level_percent": {"Hf 5d": 36, "Co 3d": 19, "Ga 4p": 17, "Pd 4d": 16, "Ga 4s": 1, "the rest": 10}, "states_at_the_fermi_level_per_eV_per_atom_of_its_element": {"Hf 5d": 0.48, "Co 3d": 0.25, "Pd 4d": 0.21, "Ga 4s": 0.016, "Ga 4p": 0.23}}, "structure": {"cell": {"a": 6.237}, "sites": [["Hf", "4a", 0, 0, 0], ["Co", "4c", 0.25, 0.25, 0.25], ["Pd", "4d", 0.75, 0.75, 0.75], ["Ga", "4b", 0.5, 0.5, 0.5]], "relaxed_in": "r²SCAN", "starting_structure": "a calculated one from the Alexandria database"}, "ground_state": {"method": "r²SCAN", "program": "our DFT code", "energy_above_hull_meV_per_atom": 52, "magnetic_order": "antiferromagnetic"}, "notes_on_the_results": {"notes": ["Within 1.5 eV of the Fermi level the density of states, per eV and atom and averaged over about 0.1 eV, is highest (1.21) at −1.40 eV. Within 1.5 eV of the Fermi level it is lowest (0.26) at +1.35 eV.", "The remaining notes are on the crystal's structure and ground state.", "The crystal's relaxation moved far from the starting structure.", "The crystal's relaxation began in space group I-4m2 with 4 atoms in the primitive cell, and ended within 0.03 Å of the higher symmetry of space group F-43m.", "In its magnetic order, a distortion strains the crystal by up to 0.3%, which is averaged out in the structure that is given."]}, "run_times": {"this_property": ["Our DFT code, r²SCAN single point with density of states (8 atoms, 384 k-points, 2,475-point k-mesh for the density of states, spin-polarised): 52 s on 16 vCPUs (Intel Xeon)."]}}